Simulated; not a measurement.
{"formula": "MgCoPt2", "space_group": "P4/mmm", "property": "Bader charges", "method": {"name": "r²SCAN, with Bader's analysis of the density", "program": "our DFT code", "known_error": "In our tests on over 100 crystals, our DFT code's and VASP's mean charges of an element differed by 0.01 e in the median, and by about 0.3 e at most, in perchlorates, where our DFT code's match a calculation with all the electrons."}, "notes": ["A Bader charge is not an oxidation state: in a salt it's usually smaller, and in an alloy it also counts how the atoms share the space.", "Our own script averages the atoms' charges, and gives any maximum of the density on a bond between two like atoms of a non-metal or metalloid to those atoms.", "Electrons between the atoms, as in an electride, count as an atom's unless the density has a maximum there.", "The values leave out spin–orbit coupling.", "The remaining notes are on the crystal's structure and ground state.", "r²SCAN puts the magnetic metals Cr, Fe and Co too low in energy beside many of their compounds, so one that has been made can seem unstable, most of all where that element is among its competing phases.", "r²SCAN can give a metal moments that are too large, or that the real one lacks, and can choose the wrong order."], "caution": "The crystal's structure or ground state is in some doubt; see the notes after the results.", "values": {"mean_charges_e": {"Mg": 1.61, "Co": 0.62, "Pt": -1.12}, "mean_basin_volumes_Å3": {"Mg": 5.2, "Co": 10.0, "Pt": 21.3}}, "structure": {"cell": {"a": 2.813, "c": 7.286}, "sites": [["Mg", "1a", 0, 0, 0], ["Co", "1b", 0, 0, 0.5], ["Pt", "2h", 0.5, 0.5, 0.2637]], "relaxed_in": "r²SCAN", "starting_structure": "a calculated one from the Alexandria database"}, "ground_state": {"method": "r²SCAN", "program": "our DFT code", "energy_above_hull_meV_per_atom": 74, "magnetic_order": "ferromagnetic", "kind_of_order_is_decided_in_this_method": false}, "notes_on_the_results": {"notes": ["The remaining notes are on the crystal's structure and ground state.", "The magnetic order is undecided, since the lowest states are too close to rank with confidence."]}, "run_times": {"this_property": ["Our DFT code, r²SCAN single point with Bader charges (4 atoms, 3,468 k-points, spin-polarised): 98 s on 4 vCPUs (Intel Xeon)."]}}